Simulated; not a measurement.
{"formula": "InAlW2O8", "space_group": "P-3m1", "property": "effective masses", "method": {"name": "r²SCAN+U without spin–orbit coupling or phonons, as the bare bands' conductivity masses, averaged over each edge's carriers at 300 K", "program": "The DFT code and BoltzTraP2 26.3.1"}, "notes": ["A carrier's mass is the harmonic mean over directions.", "The distance to the next band is the least at one k-point, among the states within 0.1 eV of the edge.", "Spin–orbit coupling on its heavy atoms can change the masses markedly.", "The remaining notes are on the crystal's structure and ground state.", "In our tests on oxides, the gap in r²SCAN with a U missed measured ones by 0.5 eV on average, and was about as often too wide as too narrow."], "caution": "Some of these results are doubtful; see the notes after them.", "structure": {"cell": {"a": 5.589, "c": 7.242}, "sites": [["In", "1a", 0, 0, 0], ["Al", "1b", 0, 0, 0.5], ["W", "2d", "1/3", "2/3", 0.2703], ["O", "2d", "1/3", "2/3", 0.0298], ["O", "6i", 0.1578, 0.8422, 0.3471]], "relaxed_in": "r²SCAN+U (U = 3 eV on W)", "starting_structure": "a calculated one from the Open Quantum Materials Database"}, "values": {"electron_mass_mₑ": 3.2, "electron_masses_by_direction_mₑ": {"in the ab plane": 2.6, "along c": 6.0}, "electron_density_of_states_mass_mₑ": 10, "effective_density_of_conduction_states_at_300_K_per_cm3": 8.2e+20, "conduction_bottom_at": "A", "distance_to_the_next_conduction_band_eV": 0.0, "hole_mass_mₑ": 4.8, "hole_masses_by_direction_mₑ": {"in the ab plane": 11, "along c": 2.3}, "hole_density_of_states_mass_mₑ": 7.6, "effective_density_of_valence_states_at_300_K_per_cm3": 5.3e+20, "valence_top_at": "H", "distance_to_the_next_valence_band_eV": 0.99}, "ground_state": {"method": "r²SCAN+U", "program": "dft", "energy_above_hull_meV_per_atom": 119, "magnetic_order": "none"}, "notes_on_the_results": {"notes": ["Two bands meet at the conduction bottom, to within 5 meV."], "on_the_method": {"known_error": "We have no test on bands as narrow as its electrons' and holes', whose masses depend strongly on the functional and the U, and whose real carriers often hop as small polarons."}}, "run_times": {"this_property": ["r²SCAN+U single point with band energies, 2 runs (12 atoms, 240 k-points): 10 s (bands at 1 k-point) and 14 s (bands at 38 k-points) on 4 vCPUs (AMD EPYC).", "r²SCAN+U single point with band energies, 4 runs (12 atoms, 240 k-points): from 10 s (bands at 259 k-points) to 16 s (bands at 320 k-points) on 16 vCPUs (AMD EPYC), summing to 48 s.", "BoltzTraP2, band interpolation and Boltzmann transport (12 atoms, 5 bands, 490 irreducible k-points): 6 s on 4 vCPUs (AMD EPYC).", "Together these used 15 vCPU-minutes."]}}